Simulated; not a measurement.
{"material": "amorphous SiO₂/largely crystalline HfO₂ with an oxide layer of 75% Sr and 25% Li", "family": "dipole layers between amorphous silica and largely crystalline hafnia", "design": {"dopant": "Sr", "codopant": "Li", "share": 25}, "added_cations_1e14_per_cm2": {"Li": 1.81, "Sr": 5.44}, "method": "Learned potentials made this structure. NEP89 quenched the two films, and PET-MAD relaxed them, and then, with every mass set to 25 u, melted the middle of the stack at 5000 K, held it at 3200 K for 4.5 ps, cooled it to 1400 K in 9 ps and then to 100 K, and relaxed it. r²SCAN at 500 eV (PAW, Γ point, dipole correction) then relaxed it for up to 12 steps, towards 0.12 eV/Å. Atoms tagged 0 stayed where the potentials put them, and those tagged 2 moved as one body. The undoped stacks' and crystalline oxides' values were calculated beforehand in the DFT code, with the same PAW files. A threshold shift is the vacuum step of a blank, which is the same stack with a layer of HfO₂, less this stack's.", "check_against_measurements": "This method missed its check: for six elements, differences between mean shifts were 0.32 V off, where 0.25 was allowed and predicting no change gives 0.44. That supports a large change's direction, and not its size. The other quantities are unchecked. No measured shift was compared for Li. Measured with Sr alone, in other stacks: the most negative of five caps of unknown dose (Kirsch et al., Applied Physics Letters, 2008), whose shifts were 0.25 to 0.6 V in size (Sivasubramani et al., VLSI Symposium 2007).", "limits": "There is no silicon channel, gate metal or fixed charge, and the layer was put at the interface by hand. The potentials have no explicit long-range electrostatics. PET-MAD's energies favour large dipoles more than r²SCAN's do, so it probably exaggerates differences between layers. The slab's free faces can set its gap. The melt's height is fixed by an assumed volume for each oxide, which the added thickness mostly repeats.", "note": "This is one small glass. Its step scatters from glass to glass by 0.6 to 1.2 V, depending on the layer, so only the mean of many is a prediction. A state's shares are as the DFT code divides it among the atoms, and another division would give other shares.", "zero_of_the_shifts": "The blank only adds HfO₂ to HfO₂, which should shift nothing, yet its vacuum step lies 0.26 ± 0.05 V from that of the stack with no layer, for an unknown cause. So the zero of these shifts is unsure by about that much, and those from the blank were mostly more negative than the measured ones.", "threshold_shift_of_all_cells_V": {"mean": -1.219, "standard_error": 0.075, "cells": 128, "mean_from_the_stack_with_no_layer": -0.954}, "r2SCAN": {"vacuum_step_hafnia_less_silica_eV": -0.675, "slab_gap_eV": 3.933, "highest_filled_state_shares": {"O": 0.94, "Si": 0.04, "Hf": 0.01, "Sr": 0.0, "Li": 0.01}, "lowest_empty_state_shares": {"O": 0.4, "Si": 0.0, "Hf": 0.59, "Sr": 0.0, "Li": 0.0}, "threshold_shift_V": -0.092, "largest_force_left_eV_per_angstrom": 0.066, "dopants": {"Li": {"effective_coordination_number": 3.35, "oxygen_bond_angstrom": 2.039, "share_of_its_oxygens_on_Si": 0.86, "share_of_its_oxygens_on_Hf": 0.14}, "Sr": {"effective_coordination_number": 5.06, "oxygen_bond_angstrom": 2.546, "share_of_its_oxygens_on_Si": 0.55, "share_of_its_oxygens_on_Hf": 0.66}}, "Si_O_Si_bridges": 41, "oxygens_on_one_Si": 14, "O_O_bonds": 0}, "structure_from_the_learned_potentials": {"cell_angstrom": [10.5, 10.5, 29.0], "elements": "O Si Si O O Si Si O O Si O O O O O O Si Si O O O O O Si O O O O O Si O O Si Si Si O O O O O Si O Si O O Si O Si O O O O O O Si Si Si O Si O Si O O O O O Si Si Si O O O O O Hf O O O O O Hf O Hf O Hf O O O O Hf O O O O O Hf O Hf Hf O Hf O O Hf Hf O O O O Hf O O Hf O O Hf Hf O Hf Hf O Hf Hf O O O Hf O O O O Hf O Hf O O Hf Hf O O O O O O O Sr O Sr O O Sr Sr Li Sr Li O O Sr O", "tags": "100010010110110111110011000011111010011100101100100110011100101100100111222212212121221211222221122221211212112212211212111111212112211222111111111111111111111", "positions_angstrom": [[1.628, 3.394, 10.898], [0.858, 0.258, 6.673], [0.683, 7.931, 6.325], [0.767, 7.976, 7.955], [7.497, 10.267, 15.424], [5.648, 7.048, 6.579], [1.409, 3.101, 6.738], [9.531, 8.612, 15.982], [6.904, 7.275, 5.527], [4.544, 0.847, 12.701], [10.165, 9.565, 12.728], [8.52, 2.298, 8.2], [4.899, 2.19, 11.816], [6.202, 9.391, 9.551], [2.857, 6.079, 8.045], [3.07, 0.639, 13.215], [1.146, 4.874, 11.404], [4.733, 2.268, 10.211], [1.426, 5.086, 12.962], [2.282, 8.506, 9.739], [10.346, 3.455, 6.48], [1.143, 9.414, 5.791], [5.654, 0.781, 13.868], [9.378, 9.1, 11.46], [4.306, 6.373, 5.924], [8.108, 4.556, 6.979], [7.948, 8.412, 7.612], [8.141, 2.042, 5.727], [9.199, 7.471, 11.43], [7.503, 2.492, 9.502], [10.083, 5.005, 11.026], [1.856, 6.016, 10.486], [6.482, 5.094, 13.027], [8.178, 8.204, 5.991], [6.352, 9.272, 11.152], [1.36, 10.481, 8.196], [1.685, 6.778, 5.797], [3.293, 1.381, 9.895], [7.848, 9.777, 11.536], [6.194, 7.754, 11.612], [8.206, 0.493, 6.281], [6.148, 6.028, 7.728], [8.842, 10.036, 16.285], [6.993, 0.261, 7.376], [4.29, 6.953, 10.076], [4.802, 6.845, 11.64], [1.627, 2.932, 8.325], [8.802, 3.104, 6.804], [10.182, 9.448, 10.041], [5.395, 8.51, 7.309], [6.852, 3.969, 9.23], [8.19, 2.226, 10.88], [6.618, 3.668, 13.727], [9.749, 0.4, 6.795], [2.838, 5.842, 6.451], [2.504, 2.858, 9.662], [8.788, 5.964, 10.941], [7.871, 5.435, 12.165], [6.639, 9.308, 8.044], [1.596, 1.596, 6.105], [1.78, 5.353, 14.588], [2.412, 4.269, 6.165], [5.278, 5.321, 11.933], [6.017, 1.689, 9.453], [9.667, 7.594, 5.802], [8.064, 9.692, 5.286], [2.796, 6.86, 9.502], [0.899, 9.18, 9.046], [7.376, 5.182, 8.296], [8.275, 6.033, 9.39], [0.113, 6.202, 17.658], [3.971, 3.619, 9.65], [4.611, 6.501, 21.903], [4.281, 8.25, 23.714], [3.133, 10.001, 23.288], [7.09, 4.751, 23.667], [6.246, 3.035, 17.986], [9.534, 8.254, 23.711], [7.133, 10.004, 21.708], [3.494, 3.604, 18.824], [0.469, 1.251, 22.181], [2.744, 7.431, 17.337], [5.726, 4.75, 22.189], [0.673, 8.115, 20.084], [3.136, 3.0, 23.285], [1.838, 4.756, 23.664], [4.26, 1.474, 16.494], [7.139, 6.495, 21.706], [4.739, 8.797, 15.772], [7.065, 10.136, 19.489], [4.609, 3.001, 21.895], [4.607, 10.003, 21.903], [9.86, 6.504, 21.898], [1.836, 1.251, 23.654], [9.533, 4.756, 23.714], [1.898, 9.862, 19.598], [2.977, 1.104, 19.326], [8.389, 6.501, 23.291], [5.724, 1.253, 22.192], [9.531, 1.247, 23.709], [8.387, 3.002, 23.296], [5.668, 10.165, 17.906], [1.883, 3.005, 21.701], [4.619, 1.914, 18.435], [10.03, 4.408, 16.875], [7.139, 3.001, 21.71], [0.556, 1.214, 20.044], [9.859, 3.005, 21.906], [8.346, 1.291, 19.743], [9.864, 1.193, 18.298], [9.853, 10.001, 21.893], [7.092, 8.25, 23.66], [1.785, 2.893, 19.515], [1.883, 9.998, 21.7], [1.888, 6.5, 21.701], [7.495, 3.218, 19.506], [9.992, 6.536, 19.498], [4.278, 1.255, 23.713], [6.845, 6.515, 19.56], [3.135, 6.5, 23.289], [0.799, 4.755, 20.011], [5.53, 0.048, 15.756], [4.515, 8.286, 17.726], [8.443, 7.738, 19.289], [5.957, 4.741, 20.129], [8.426, 10.145, 17.891], [0.474, 4.755, 22.186], [5.552, 6.612, 17.978], [1.84, 8.253, 23.658], [9.797, 0.86, 16.172], [3.461, 8.727, 19.393], [8.387, 10.0, 23.29], [7.09, 1.255, 23.668], [1.078, 8.202, 16.474], [6.014, 8.356, 20.056], [4.28, 4.747, 23.708], [0.473, 8.254, 22.183], [5.722, 8.252, 22.189], [1.842, 9.544, 15.403], [1.007, 6.812, 14.879], [8.435, 5.123, 19.472], [8.969, 3.032, 18.022], [0.904, 2.604, 17.749], [0.794, 9.915, 17.954], [3.329, 5.332, 14.939], [8.753, 6.9, 14.39], [5.825, 1.238, 20.023], [5.891, 4.591, 15.985], [6.329, 6.226, 14.191], [5.041, 10.132, 11.624], [1.972, 8.916, 13.15], [1.812, 1.444, 15.557], [4.405, 6.865, 14.391], [3.069, 6.083, 19.548], [3.721, 9.959, 9.97], [0.893, 4.18, 15.381], [8.522, 5.024, 15.919], [7.87, 1.716, 13.118], [3.774, 7.446, 12.674]]}, "structure_after_r2SCAN": {"cell_angstrom": [10.5, 10.5, 29.0], "elements": "O Si Si O O Si Si O O Si O O O O O O Si Si O O O O O Si O O O O O Si O O Si Si Si O O O O O Si O Si O O Si O Si O O O O O O Si Si Si O Si O Si O O O O O Si Si Si O O O O O Hf O O O O O Hf O Hf O Hf O O O O Hf O O O O O Hf O Hf Hf O Hf O O Hf Hf O O O O Hf O O Hf O O Hf Hf O Hf Hf O Hf Hf O O O Hf O O O O Hf O Hf O O Hf Hf O O O O O O O Sr O Sr O O Sr Sr Li Sr Li O O Sr O", "tags": "100010010110110111110011000011111010011100101100100110011100101100100111222212212121221211222221122221211212112212211212111111212112211222111111111111111111111", "positions_angstrom": [[1.673, 3.326, 10.886], [0.858, 0.258, 6.673], [0.683, 7.931, 6.325], [0.767, 7.976, 7.955], [7.823, 10.264, 15.221], [5.648, 7.048, 6.579], [1.409, 3.101, 6.738], [9.839, 8.528, 15.804], [6.904, 7.275, 5.527], [4.654, 0.84, 12.664], [10.251, 9.496, 12.721], [8.52, 2.298, 8.2], [4.954, 2.18, 11.764], [6.234, 9.395, 9.552], [2.857, 6.079, 8.045], [3.171, 0.652, 13.156], [1.224, 4.819, 11.371], [4.762, 2.253, 10.168], [1.54, 4.989, 12.919], [2.293, 8.489, 9.732], [10.346, 3.455, 6.48], [1.143, 9.414, 5.791], [5.799, 0.747, 13.794], [9.433, 9.053, 11.466], [4.306, 6.373, 5.924], [8.108, 4.556, 6.979], [7.948, 8.412, 7.612], [8.141, 2.042, 5.727], [9.277, 7.427, 11.391], [7.506, 2.489, 9.493], [10.176, 4.98, 10.958], [1.94, 5.978, 10.489], [6.604, 5.038, 12.976], [8.178, 8.204, 5.991], [6.415, 9.241, 11.147], [1.36, 10.481, 8.196], [1.685, 6.778, 5.797], [3.33, 1.346, 9.857], [7.912, 9.735, 11.537], [6.28, 7.709, 11.555], [8.206, 0.493, 6.281], [6.148, 6.028, 7.728], [9.166, 9.963, 16.083], [6.993, 0.261, 7.376], [4.339, 6.946, 10.054], [4.893, 6.799, 11.606], [1.627, 2.932, 8.325], [8.802, 3.104, 6.804], [10.191, 9.457, 10.038], [5.395, 8.51, 7.309], [6.852, 3.969, 9.23], [8.198, 2.196, 10.858], [6.739, 3.607, 13.668], [9.749, 0.4, 6.795], [2.838, 5.842, 6.451], [2.534, 2.816, 9.634], [8.871, 5.925, 10.886], [7.972, 5.351, 12.086], [6.639, 9.308, 8.044], [1.596, 1.596, 6.105], [2.015, 5.276, 14.509], [2.412, 4.269, 6.165], [5.385, 5.281, 11.897], [6.035, 1.679, 9.393], [9.667, 7.594, 5.802], [8.064, 9.692, 5.286], [2.837, 6.853, 9.502], [0.899, 9.18, 9.046], [7.376, 5.182, 8.296], [8.325, 6.017, 9.349], [0.469, 6.118, 17.548], [3.989, 3.593, 9.606], [5.001, 6.336, 21.752], [4.671, 8.086, 23.563], [3.522, 9.836, 23.137], [7.48, 4.586, 23.517], [6.597, 2.876, 17.837], [9.924, 8.089, 23.56], [7.522, 9.84, 21.558], [3.848, 3.464, 18.672], [0.859, 1.086, 22.031], [3.101, 7.33, 17.158], [6.115, 4.586, 22.039], [1.055, 7.965, 19.938], [3.525, 2.836, 23.135], [2.228, 4.592, 23.513], [4.573, 1.338, 16.388], [7.528, 6.33, 21.556], [5.107, 8.666, 15.63], [7.442, 9.968, 19.332], [4.998, 2.836, 21.744], [4.997, 9.839, 21.753], [10.25, 6.34, 21.748], [2.226, 1.086, 23.503], [9.923, 4.592, 23.564], [2.258, 9.724, 19.465], [3.34, 0.961, 19.205], [8.778, 6.337, 23.14], [6.113, 1.088, 22.042], [9.921, 1.082, 23.559], [8.777, 2.837, 23.146], [6.014, 10.025, 17.763], [2.273, 2.84, 21.551], [4.971, 1.768, 18.312], [10.33, 4.3, 16.834], [7.529, 2.837, 21.559], [0.92, 1.06, 19.9], [10.249, 2.84, 21.755], [8.72, 1.101, 19.61], [10.216, 1.035, 18.16], [10.243, 9.836, 21.742], [7.482, 8.086, 23.509], [2.145, 2.745, 19.374], [2.273, 9.834, 21.55], [2.277, 6.336, 21.551], [7.843, 3.043, 19.358], [10.332, 6.418, 19.381], [4.668, 1.091, 23.563], [7.205, 6.36, 19.405], [3.525, 6.335, 23.138], [1.154, 4.596, 19.852], [5.854, -0.07, 15.649], [4.878, 8.147, 17.586], [8.792, 7.628, 19.164], [6.349, 4.578, 19.972], [8.739, 10.03, 17.688], [0.864, 4.59, 22.036], [5.905, 6.461, 17.815], [2.23, 8.088, 23.508], [10.158, 0.755, 16.014], [3.815, 8.595, 19.237], [8.776, 9.836, 23.139], [7.479, 1.091, 23.518], [1.397, 8.121, 16.374], [6.366, 8.192, 19.893], [4.67, 4.582, 23.558], [0.863, 8.09, 22.032], [6.111, 8.088, 22.039], [2.177, 9.455, 15.307], [1.271, 6.743, 14.78], [8.806, 4.981, 19.264], [9.3, 2.854, 17.905], [1.237, 2.469, 17.628], [1.119, 9.763, 17.84], [3.572, 5.228, 14.816], [9.004, 6.751, 14.345], [6.21, 1.092, 19.872], [6.078, 4.499, 15.93], [6.532, 6.169, 14.141], [5.102, 10.098, 11.606], [2.096, 8.889, 13.062], [2.143, 1.382, 15.426], [4.605, 6.86, 14.378], [3.361, 5.961, 19.346], [3.79, 9.928, 9.948], [1.165, 4.104, 15.334], [8.819, 4.903, 15.878], [8.043, 1.674, 13.106], [3.888, 7.396, 12.661]]}, "run_times": ["melt and quench of 2 cells with the learned potential PET-MAD, 64 runs (159 atoms): 2,457 to 6,247 s each on 4 vCPUs (AMD EPYC, Intel Xeon).", "r²SCAN relaxation, 128 runs (159 atoms): 148 to 805 s each on 16 vCPUs (AMD EPYC, Intel Xeon).", "HSE06 single point, 4 runs (159 atoms): 485 to 818 s each on 16 vCPUs (AMD EPYC, Intel Xeon)."]}